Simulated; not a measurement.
{"formula": "Sr4CrTa3O12", "space_group": "Im-3m", "property": "relaxed structure and formation energy", "method": {"name": "r²SCAN+U (U = 1 eV on Cr)", "program": "dft", "known_error": "On oxides and halides with a U in our tests, it missed measured formation enthalpies by 0.03 eV per atom and volumes by 1% on average. Its competing phases and elements may have used any of our builds. Put on one zero, their energies agreed within 0.13 meV per atom in nine of ten, but about one magnetic run in fifty ended in another state."}, "notes": ["A learned potential took the relaxation's first steps, and DFT finished it. No distortion of lower symmetry was looked for, except any that an order of spins or orbitals brings, so the crystal may be unstable against one.", "The values with spin–orbit coupling rest on a further run, with no atom moved and the spins started along c. All the others leave it out.", "The hull is built from a list of measured and predicted phases of these elements, in the same method. Most of those were relaxed by a learned potential and then loosely by DFT, which in a few left the potential's cell as it was.", "The energies of the metals with a U, and of O₂, F₂ and Cl₂, each have a shift that is fitted to measured formation enthalpies.", "The states at the Fermi level are averaged over about 0.1 eV.", "A label such as O1 counts that element's sites, in the structure's order.", "The formation energy is relative to fcc Sr (ferromagnetic in r²SCAN, unlike the real metal; the moments lower that metal by about 8 meV per Sr atom), Cr's fitted energy, bcc Ta and O₂'s fitted energy.", "Our list of phases has no other structure of this formula, so none was compared.", "r²SCAN+U can choose the wrong magnetic order, or give one to a crystal that really has none."], "caution": "Some of these results are doubtful; see the notes after them.", "structure": {"cell": {"a": 7.989}, "sites": [["Sr", "8c", 0.25, 0.25, 0.25], ["Cr", "2a", 0, 0, 0], ["Ta", "6b", 0, 0.5, 0.5], ["O", "12d", 0.25, 0, 0.5], ["O", "12e", 0.2504, 0, 0]], "relaxed_in": "r²SCAN+U (U = 1 eV on Cr)", "before_relaxation": {"source": "a calculated one from the Alexandria database", "space_group": "Im-3m", "cell": {"a": 8.071}, "sites": [["Sr", "8c", 0.25, 0.25, 0.25], ["Cr", "2a", 0, 0, 0], ["Ta", "6b", 0, 0.5, 0.5], ["O", "12d", 0.25, 0, 0.5], ["O", "12e", 0.251, 0, 0]]}}, "values": {"formation_energy_eV_per_atom": -3.192, "energy_above_hull_meV_per_atom": 79, "band_gap_eV": 0.0, "states_at_fermi_level_per_eV_per_atom": 0.18, "unenhanced_sommerfeld_coefficient_mJ_per_K2_per_mol_of_atoms": 0.41, "density_g_per_cm3": 7.41, "volume_Å3_per_atom": 12.75, "magnetic_order": "ferromagnetic", "kind_of_order_is_decided_in_this_method": true, "net_moment_μB_per_formula_unit": 1.0, "formation_energy_with_spin_orbit_eV_per_atom": -3.192, "band_gap_with_spin_orbit_eV": 0.0, "states_at_fermi_level_with_spin_orbit_per_eV_per_atom": 0.18, "dimensions_of_bonding": 3, "is_polar": false, "nearest_neighbours_Å": {"Ta–O": 1.99, "Cr–O": 2.0, "Sr–O": 2.82}, "neighbours": {"Sr": "12 O at 2.82 Å [SrO₁₂ cuboctahedron]", "Cr": "6 O at 2.00 Å [CrO₆ octahedron]", "Ta": "6 O (2 at 1.99 and 4 at 2.00 Å) [TaO₆ octahedron]", "O1": "2 Ta at 2.00 Å (180° apart) and 4 Sr at 2.82 Å", "O2": "1 Ta at 1.99 Å, 1 Cr at 2.00 Å (Ta–O–Cr 180°) and 4 Sr at 2.82 Å"}, "shortest_distances_of_other_pairs_Å": {"Sr–Cr": 3.46, "Sr–Ta": 3.46, "Sr–Sr": 3.99, "Cr–Ta": 3.99, "Ta–Ta": 3.99}, "lowest_mixture_of_other_formulas": [{"formula": "Sr5Ta4O15", "space_group": "P-3c1", "share_of_atoms": 0.8, "formation_energy_eV_per_atom": -3.421, "structure_is_from": "the Materials Project"}, {"formula": "Sr2CrTaO6", "space_group": "Fm-3m", "share_of_atoms": 0.167, "formation_energy_eV_per_atom": -3.208, "structure_is_from": "the Materials Project"}, {"formula": "Cr", "share_of_atoms": 0.033}], "energy_above_that_mixture_meV_per_atom": 79}, "notes_on_the_results": {"notes": ["Through its 12 O, Sr shares faces with 6 Sr, 2 Cr and 6 Ta, and corners with 12 Sr. Through its 6 O, Cr shares faces with 8 Sr, and corners with 6 Ta. Through its 6 O, Ta shares faces with 8 Sr, and corners with 2 Cr and 4 Ta (Ta–O–Ta 180°).", "The lowest calculated mixture of competing phases rests on the fitted energy of Cr, with which that metal's compounds are usually off by 0.1 eV for each of its atoms, and seldom by over 0.3. Alloys and other metal-rich compounds of Cr are left out in r²SCAN+U, and one of them might lower the mixture.", "Occupations of the d shells' natural orbitals, out of 1 for each spin, with U = 1 eV on Cr: Cr, majority 0.97 × 3, 0.27 × 2 and minority 0.22 × 2, 0.16 × 3.", "The electrons with a U may settle in several states, and this is the lowest that a search found in this cell.", "Its Fermi level lies about 1.1 eV above a gap of about 1.9 eV, with 2 electrons between them for every 20 atoms.", "The crystal comes out as a metal with its U, which suits insulators: a U favours moments, and an order of charges or orbitals that would open a gap can be missed."]}, "run_times": {"relaxation_and_ground_state": ["The learned potential PET-OMat, first guess at the structure, which DFT may not use (20 atoms): 14 s on 4 vCPUs (Intel Xeon).", "r²SCAN+U single point, 17 runs (20 atoms): from 9 s to 77 s (both of those: 32 k-points, spin-polarised) on 4 vCPUs, summing to 7.6 min.", "r²SCAN+U single point, 5 runs (spin-polarised): from 9 s (20 atoms, 7×7×7 k-mesh) to 48 s (80 atoms, 32 k-points, light settings) on 16 vCPUs, summing to 2.1 min.", "r²SCAN+U search for the lowest filling of the orbitals, 2 runs (20 atoms, 3×3×3 k-mesh, spin-polarised, light settings): 18 s to 1.9 min each on 4 vCPUs.", "r²SCAN+U relaxation, 3 runs (20 atoms, spin-polarised): from 16 s (6×6×6 k-mesh, 7 steps) to 31 s (7×7×7 k-mesh, 4 steps) on 16 vCPUs, summing to 66 s.", "r²SCAN+U single point (40 atoms, 256 k-points, spin-polarised): 1.7 min on 16 vCPUs (AMD EPYC).", "r²SCAN+U single point with band energies, 2 runs (20 atoms, 7×7×7 k-mesh, spin-polarised): 9 s (bands at 20 k-points) and 15 s (bands at 50 k-points) on 16 vCPUs (AMD EPYC).", "r²SCAN+U single point with density of states (20 atoms, 5×5×5 k-mesh, 10×10×10 k-mesh for the density of states, spin-polarised): 21 s on 16 vCPUs (Intel Xeon).", "r²SCAN+U+SOC single point with density of states (20 atoms, 5×5×5 k-mesh, 10×10×10 k-mesh for the density of states): 51 s on 16 vCPUs (AMD EPYC).", "Together these used 2.4 vCPU-hours."]}}